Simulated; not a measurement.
{"material": "amorphous Si₃₉B₂₆Zn₂₃Na₁₂ oxide", "family": "silicate glasses and oxynitrides", "design": {"base": "Si", "second": "Zn", "second_percent": 23, "third": "Na", "third_percent": 12, "fourth": "B", "fourth_percent": 26, "nitrogen": 0}, "nominal_atomic_percent": {"B": 10.57, "Na": 4.88, "O": 59.35, "Si": 15.85, "Zn": 9.35}, "method": "One cell of this glass, which learned potentials quenched from the melt and DFT then relaxed. One cell's values scatter about the glass's. Springs kept the hot anions from pairing. So fast a quench leaves more disorder than a real glass has, and the composition may really crystallise or unmix. VASP then calculated the cells in r²SCAN+rVV10 at one k-point, without spin. A cell counts as relaxed if no force is over 0.15 eV/Å. A learned potential proposes how the ions follow a strain or a field, and directions in which it slides are pinned. That can leave one cell's modulus a fifth too high. The moduli are Voigt's averages, an upper bound. Neighbours are counted within 1.32 times the cation's usual distance to its three nearest anions, and their means are over the cations. The mean bond length averages each kind of bond's median. The formation energy is from the elements' crystals and molecules, whose runs had their own cutoff and k-meshes, with no correction. The electrons' responses are plain r²SCAN's. The spectrum is of independent electrons on a finer mesh, with the empty bands raised by HSE06's shift. Tauc's line is fitted where α is 30,000 to 200,000 per cm, and no gap is given where it ends well below the cells' lowest transitions. The index is at 633 nm, from ε∞ in a finite field, with that spectrum's dispersion.", "check_against_measurements": {"summary": "Against measurements on dense films and bulk glasses of oxides and oxynitrides, this method's mean error, and its root-mean-square error in a change, were: density 1% low and 5% (45 cases); Young's modulus 18% low and 21% (29 cases); index 1% high and 3% (34 cases); dielectric constant κ 3% low and 37% (76 cases); Tauc gap 13% low and 23% (31 cases, and 1 with no value). Over amorphous materials of all sorts, they were 1% high and 2% for 50 bond lengths, and 1% high and 13% for 53 coordination numbers. No formation energy or thermal conductivity was compared.", "properties": {"density": {"bar": "met", "least_change_taken_as_resolved": "12%"}, "Young's modulus": {"bar": "missed, with an error in a change of 21% (23% among films), against a bar of 11% and 64% for predicting no change", "least_change_taken_as_resolved": "26%"}, "refractive index": {"bar": "missed, with an error in a change of 4.1% among films, against a bar of 3.5% and 19% for predicting no change", "least_change_taken_as_resolved": "7%"}, "dielectric constant κ": {"bar": "missed, with an error in a change of 37% (45% among films), against a bar of 15% and 90% for predicting no change", "least_change_taken_as_resolved": "57%"}, "Tauc gap": {"bar": "missed, with an error in a change of 23%, against a bar of 9% and 39% for predicting no change", "least_change_taken_as_resolved": "26%"}, "mean bond length": {"bar": "missed, with an error in a change of 2.7% among films, against a bar of 2% and 22% for predicting no change", "least_change_taken_as_resolved": "4%"}, "mean coordination number": {"bar": "missed, with an error in a change of 13% (15% among films), against a bar of 10% and 69% for predicting no change", "least_change_taken_as_resolved": "17%"}}}, "atoms_in_the_cell": {"B": 11, "Na": 5, "O": 60, "Si": 16, "Zn": 9}, "density_g_per_cm3": 2.925, "youngs_modulus_gpa": 58.921, "mean_coordination": 3.976, "mean_bond_length_angstrom": 1.786, "formation_energy_ev_per_atom": -2.558, "static_dielectric_constant": 5.77, "refractive_index": 1.577, "tauc_gap_ev": 5.104, "bulk_modulus_gpa": 40.281, "shear_modulus_gpa": 23.452, "electronic_dielectric_constant": 2.452, "hse06_gap_between_levels_at_gamma_ev": 5.561, "failures": [], "structure_from_the_learned_potential": {"cubic_cell_side_angstrom": 10.902, "positions_angstrom": {"B": [[0.653, 6.457, 4.358], [5.002, 10.722, 2.423], [5.014, 2.148, 5.815], [9.737, 9.395, 5.248], [0.43, 1.645, 0.223], [2.008, 9.301, 6.85], [5.905, 3.258, 3.73], [9.63, 4.991, 5.307], [10.381, 5.466, 8.462], [7.598, 6.406, 5.308], [0.806, 10.879, 5.398]], "Na": [[6.682, 5.156, 1.88], [10.501, 0.394, 3.044], [10.59, 9.159, 8.466], [4.94, 5.879, 8.033], [3.422, 1.029, 7.832]], "O": [[5.993, 0.649, 2.088], [10.189, 6.766, 8.202], [3.644, 7.564, 3.771], [5.147, 6.638, 0.812], [1.575, 6.714, 5.309], [7.644, 8.823, 1.53], [5.101, 4.304, 3.717], [8.665, 8.908, 4.55], [4.253, 10.825, 3.574], [8.637, 1.904, 6.457], [9.355, 9.514, 6.58], [6.025, 9.624, 10.178], [10.314, 6.016, 4.714], [4.084, 4.749, 10.141], [3.437, 7.343, 9.803], [0.652, 1.9, 1.581], [1.398, 4.257, 2.585], [0.502, 0.353, 10.694], [3.279, 10.099, 9.462], [0.242, 2.692, 10.28], [10.216, 9.459, 1.258], [4.146, 6.468, 6.029], [9.19, 7.398, 10.827], [3.744, 1.658, 5.546], [7.995, 1.654, 0.781], [6.87, 6.617, 4.186], [0.018, 1.206, 5.399], [0.003, 9.795, 4.753], [0.198, 2.414, 7.661], [8.361, 4.903, 0.076], [8.293, 5.231, 5.567], [9.3, 4.582, 8.564], [5.927, 2.272, 4.744], [2.871, 8.906, 5.877], [1.891, 8.508, 7.975], [7.037, 6.009, 8.935], [1.885, 0.134, 4.477], [7.602, 7.394, 6.284], [7.083, 0.673, 8.834], [8.353, 0.97, 3.358], [8.756, 6.198, 2.264], [2.548, 6.086, 1.036], [1.218, 8.74, 10.44], [4.593, 9.738, 1.546], [2.858, 2.135, 3.107], [2.495, 2.918, 8.999], [10.248, 3.81, 5.585], [6.755, 10.244, 5.824], [7.055, 3.409, 9.181], [6.788, 3.036, 2.69], [7.392, 8.984, 8.005], [1.806, 10.035, 1.825], [0.909, 6.737, 3.023], [8.665, 9.786, 10.067], [10.886, 5.588, 0.77], [1.262, 10.434, 6.744], [5.352, 2.367, 7.066], [4.674, 1.959, 10.233], [0.716, 4.846, 8.653], [2.785, 3.091, 0.713]], "Si": [[3.816, 6.2, 0.035], [0.862, 3.239, 8.876], [7.901, 4.74, 9.406], [0.785, 9.861, 0.642], [10.197, 2.328, 6.296], [3.17, 0.985, 4.186], [1.915, 2.843, 2.031], [8.89, 8.896, 0.502], [7.735, 9.093, 6.314], [3.579, 3.171, 10.225], [2.542, 8.683, 9.456], [3.068, 7.395, 5.299], [7.383, 1.551, 2.236], [1.2, 5.681, 1.828], [7.258, 10.052, 9.238], [9.316, 6.01, 0.804]], "Zn": [[7.173, 2.241, 7.621], [7.615, 0.847, 5.079], [8.33, 7.166, 8.217], [3.018, 8.983, 2.734], [5.014, 6.063, 4.324], [8.172, 7.766, 3.123], [6.736, 1.937, 10.352], [5.886, 8.378, 0.762], [4.562, 10.852, 10.619]]}}, "structure_relaxed_by_dft": {"cubic_cell_side_angstrom": 10.821, "positions_angstrom": {"B": [[0.664, 6.47, 4.377], [5.003, 10.688, 2.363], [5.013, 2.343, 5.755], [9.699, 9.289, 5.215], [0.324, 1.688, 0.224], [2.002, 9.121, 6.95], [5.884, 3.221, 3.576], [9.568, 4.916, 5.229], [10.299, 5.452, 8.333], [7.526, 6.314, 5.195], [0.884, 10.69, 5.42]], "Na": [[6.745, 5.113, 1.847], [10.484, 0.347, 3.077], [10.443, 9.083, 8.435], [5.049, 5.113, 7.723], [2.993, 0.951, 7.728]], "O": [[6.073, 0.563, 1.954], [10.07, 6.749, 8.099], [3.639, 7.613, 3.814], [5.207, 6.544, 0.867], [1.583, 6.725, 5.334], [7.532, 8.795, 1.51], [5.043, 4.242, 3.503], [8.624, 8.853, 4.484], [4.328, 0.127, 3.526], [8.622, 1.821, 6.393], [9.261, 9.444, 6.525], [5.902, 9.546, 10.061], [10.26, 5.981, 4.723], [4.059, 4.675, 10.138], [3.427, 7.313, 9.873], [0.493, 1.945, 1.591], [1.276, 4.276, 2.61], [0.482, 0.401, 10.604], [3.14, 10.031, 9.39], [0.149, 2.736, 10.194], [10.06, 9.486, 1.264], [4.174, 6.265, 5.929], [9.109, 7.418, 10.71], [3.773, 1.735, 5.586], [8.071, 1.594, 0.689], [6.814, 6.53, 4.06], [0.131, 1.134, 5.342], [0.085, 9.626, 4.751], [0.261, 2.383, 7.573], [8.402, 4.889, 0.034], [8.217, 5.132, 5.454], [9.234, 4.533, 8.405], [5.912, 2.295, 4.65], [2.993, 8.763, 6.092], [1.77, 8.317, 8.045], [6.954, 5.924, 8.843], [2.066, 10.776, 4.611], [7.538, 7.311, 6.162], [6.898, 0.676, 8.662], [8.374, 0.969, 3.31], [8.79, 6.176, 2.233], [2.635, 6.012, 1.167], [1.187, 8.658, 10.516], [4.478, 9.695, 1.554], [2.597, 2.14, 3.261], [2.456, 2.88, 9.001], [10.196, 3.726, 5.47], [6.661, 10.157, 5.685], [7.028, 3.357, 9.135], [6.786, 2.973, 2.558], [7.264, 8.905, 7.878], [1.697, 10.094, 1.922], [0.918, 6.781, 3.041], [8.525, 9.77, 9.938], [0.086, 5.685, 0.7], [1.245, 10.259, 6.8], [5.391, 2.837, 6.92], [4.642, 1.928, 10.236], [0.722, 4.846, 8.546], [2.725, 3.0, 0.809]], "Si": [[3.856, 6.131, 0.108], [0.84, 3.243, 8.81], [7.872, 4.694, 9.315], [0.733, 9.858, 0.693], [10.179, 2.261, 6.207], [3.179, 1.015, 4.242], [1.772, 2.84, 2.09], [8.764, 8.905, 0.472], [7.644, 9.012, 6.194], [3.529, 3.118, 10.243], [2.473, 8.576, 9.488], [3.118, 7.317, 5.352], [7.434, 1.5, 2.139], [1.214, 5.713, 1.855], [7.114, 9.981, 9.095], [9.319, 6.031, 0.752]], "Zn": [[7.155, 2.278, 7.52], [7.54, 0.85, 4.986], [8.197, 7.117, 8.118], [2.906, 9.021, 2.829], [4.93, 6.004, 4.125], [8.117, 7.725, 3.059], [6.696, 1.87, 10.27], [5.782, 8.335, 0.753], [4.449, 10.778, 10.515]]}}, "run_times": ["melt and quench on the learned potential PET-MAD-S 1.6 (with VASP's single points, to correct its pressure), 6 runs (99 to 103 atoms): 8,252 to 9,213 s each on 4 vCPUs (AMD EPYC).", "r²SCAN+rVV10 relaxation in VASP, 6 runs (99 to 103 atoms): 925 to 3,848 s each on 16 vCPUs (AMD EPYC, Intel Xeon).", "r²SCAN response to a field in VASP, 4 runs (99 to 103 atoms): 797 to 1,898 s each on 16 vCPUs (AMD EPYC, Intel Xeon).", "r²SCAN+rVV10 force constants in VASP, 4 runs (99 to 103 atoms): 968 to 1,925 s each on 16 vCPUs (AMD EPYC, Intel Xeon).", "r²SCAN+rVV10 elastic constants in VASP, 6 runs (99 to 103 atoms): 1,960 to 4,923 s each on 16 vCPUs (AMD EPYC).", "HSE06 levels in VASP, 4 runs (99 to 103 atoms): 122 to 281 s each on 16 vCPUs (AMD EPYC, Intel Xeon).", "r²SCAN optical spectrum in VASP, 4 runs (99 to 103 atoms): 522 to 1,011 s each on 16 vCPUs (AMD EPYC, Intel Xeon).", "r²SCAN response to a field in VASP (again, by damped steps, as the Born charges had missed their sum rule), 2 runs (99 to 103 atoms): 1,211 to 1,803 s each on 16 vCPUs (Intel Xeon)."]}